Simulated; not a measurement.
{"formula": "AgCuIn2S4", "space_group": "I-42m", "property": "lattice thermal conductivity", "of": {"temperature_K": 300}, "method": {"name": "the phonons' Boltzmann equation with three-phonon, four-phonon and isotope scattering, and wave-like tunnelling between branches, on forces from r²SCAN", "program": "The DFT code, phono3py 4.13 and FourPhonon 1.3, with our own scripts for the force constants", "known_error": "In our test of r²SCAN near 300 K on 44 crystals that are bonded in three dimensions, it lay typically 13% above single crystals' measured values and 50% above polycrystals', and one in ten was off by a factor of 2."}, "notes": ["Ag and Cu are ordered here on sites with like surroundings, over which a real sample may mix them at random. The conductivity is the ordered model's. Scattering by disorder is left out, so the disordered alloy's may be several times lower, above all where it mixes unlike masses.", "The conductivity is a mean over directions, for the perfect lattice as it is at 0 K, whether or not that survives to this temperature.", "The force constants were fitted to the forces in 140 randomly displaced supercells, with Born charges found by perturbation theory with r²SCAN.", "The strongest bonds set the cubic forces' share, which says little of a loosely held atom.", "The carriers' medians are weighted by the heat that each mode carries, and that of the free path needn't be the product of the other two. These medians follow whichever modes still carry the heat, so more scattering can raise them.", "Branches are counted from the lowest at each wavevector.", "The phonons' mesh has 1,210 wavevectors, and a listed mode's share of the heat is that of all its equivalent wavevectors together. The modes nearest Γ also stand for the longer waves that the mesh misses, so their shares, and those of the lowest frequencies, depend on the mesh. The four-phonon rates are sampled at random, so the lifetime and share of a mode that is scattered mostly that way can be far off.", "Tunnelling between branches is in the conductivity, and is left out of the shares of the heat and of the medians.", "The grains' walls are taken to scatter every phonon. The values by axis within one grain have the bulk crystal's tunnelling.", "Wavevectors q are in the reciprocal axes of the conventional cell.", "The remaining notes are on the crystal's structure and ground state.", "r²SCAN puts Cu's and Ag's filled d levels too high, so such a compound's gap is typically 0.6 to 1.1 eV too narrow, and can close."], "structure": {"cell": {"a": 5.681, "c": 11.296}, "sites": [["Ag", "2a", 0, 0, 0], ["Cu", "2b", 0, 0, 0.5], ["In", "4d", 0, 0.5, 0.25], ["S", "8i", 0.2316, 0.2316, 0.3803]], "relaxed_in": "r²SCAN", "starting_structure": "a calculated one from the Alexandria database"}, "values": {"conductivity_W_per_m_K": 2.7, "conductivity_by_axis_W_per_m_K": {"a": 2.9, "b": 2.9, "c": 2.4}, "isotopically_pure_conductivity_W_per_m_K": 2.8, "conductivity_in_100_nm_grains_W_per_m_K": 1.7, "conductivity_by_axis_within_one_100_nm_grain_W_per_m_K": {"a": 1.9, "b": 1.9, "c": 1.2}, "frequency_below_which_heat_is_carried_in_100_nm_grains_cm-1": {"50%": 51, "90%": 105}, "percent_of_heat_by_the_lowest_three_branches_in_100_nm_grains": 48, "lattice_thermal_diffusivity_mm2_per_s": 1.6, "isochoric_heat_capacity_MJ_per_m3_K": 1.68, "heat_carriers": {"median_free_path_nm": 51, "median_speed_km_per_s": 1.9, "median_lifetime_ps": 27, "percent_of_heat_capacity_that_carries_half_the_heat": 0.59}, "frequency_below_which_heat_is_carried_cm-1": {"50%": 31, "90%": 91}, "percent_of_heat_by_frequency_cm-1": {"0 to 20": 21, "20 to 40": 41, "40 to 60": 13, "60 to 80": 12, "80 to 100": 5, "100 to 120": 4, "over 120": 3}, "percent_of_heat_by_branch": {"1": 27, "2": 23, "3": 16, "4": 5, "5": 4, "6": 5, "7 to 24": 19}, "modes_that_carry_the_most_heat": [{"branch": 3, "at": "q = (1/11, 0, 0)", "equivalent_wavevectors": 4, "frequency_cm-1": 22, "speed_km_per_s": 4.1, "lifetime_ps": 60, "percent_of_heat": 5.1}, {"branch": 3, "at": "q = (1/11, 0, 1/5)", "equivalent_wavevectors": 8, "frequency_cm-1": 34, "speed_km_per_s": 3.9, "lifetime_ps": 28, "percent_of_heat": 3.9}, {"branch": 1, "at": "q = (1/11, 0, 1/5)", "equivalent_wavevectors": 8, "frequency_cm-1": 12, "speed_km_per_s": 1.5, "lifetime_ps": 170, "percent_of_heat": 3.7}, {"branch": 2, "at": "q = (1/11, 0, 0)", "equivalent_wavevectors": 4, "frequency_cm-1": 13, "speed_km_per_s": 2.3, "lifetime_ps": 130, "percent_of_heat": 3.5}, {"branch": 3, "at": "q = (0, 0, 1/5)", "equivalent_wavevectors": 2, "frequency_cm-1": 24, "speed_km_per_s": 3.9, "lifetime_ps": 77, "percent_of_heat": 3.4}, {"branch": 2, "at": "q = (1/11, 0, 1/5)", "equivalent_wavevectors": 8, "frequency_cm-1": 20, "speed_km_per_s": 2.3, "lifetime_ps": 62, "percent_of_heat": 3.1}, {"branch": 1, "at": "q = (1/11, 0, 0)", "equivalent_wavevectors": 4, "frequency_cm-1": 12, "speed_km_per_s": 2.3, "lifetime_ps": 110, "percent_of_heat": 2.9}, {"branch": 1, "at": "q = (1/11, 1/11, 1/5)", "equivalent_wavevectors": 8, "frequency_cm-1": 17, "speed_km_per_s": 1.8, "lifetime_ps": 110, "percent_of_heat": 2.7}], "heat_capacity_weighted_anharmonic_linewidth_percent_of_frequency": 2.3, "cubic_forces_at_classical_thermal_displacements_percent_of_harmonic": 24, "four_phonon_percent_of_heat_carrying_phonons_scattering": 31, "tunnelling_percent_of_conductivity": 4}, "ground_state": {"method": "r²SCAN", "program": "dft", "energy_above_hull_meV_per_atom": 6, "magnetic_order": "none"}, "notes_on_the_results": {"notes": ["The conductivity would be 51% higher without four-phonon scattering, and 1% lower in the relaxation-time approximation.", "Our own correction for the longest sound waves, which phono3py's mesh samples poorly, gives 14% of the conductivity.", "Tunnelling isn't calculated again for the mean values without four-phonon scattering, with one isotope of each element and in grains, but is held at 0.11 W/(m K).", "By the fitted force constants, the lowest optical mode at Γ is 49 cm⁻¹, moving the atoms mostly perpendicular to c, with 49% of its kinetic energy on Ag, 34% on In and 12% on S; and the lowest mode of the waves that double the cell, at q = (1/2, 0, 1/2), is 38 cm⁻¹, moving the atoms mostly along c, with 78% of its kinetic energy on Ag and 10% on S. Under 40 cm⁻¹ the fit can be off by tens of cm⁻¹, and can hide a weak instability.", "A separate calculation of its harmonic spectrum, by frozen waves, found no imaginary mode at its own wavevectors."]}, "run_times": {"this_property": ["Drawing of randomly displaced supercells: 1 s on 4 vCPUs (Intel Xeon).", "r²SCAN single point, 144 runs: from 11 s (24 atoms, 32 k-points) to 46 s (40 atoms, 60 k-points) on 16 vCPUs (AMD EPYC), summing to 51 min.", "r²SCAN DFPT permittivity and Born charges with their ground state (8 atoms, 200 k-points, 10×10×10 k-mesh for the density and further k-points of its own for the field's response): 76 s on 16 vCPUs (AMD EPYC).", "phono3py and FourPhonon, phonon Boltzmann transport with three-phonon scattering and randomly sampled four-phonon processes, after a fit of force constants to given forces (8 atoms, 1,210 three-phonon q-points): 2.5 min on 16 vCPUs (Intel Xeon).", "Together these used 15 vCPU-hours."]}}